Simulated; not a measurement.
{"formula": "Pd7AuTe2", "space_group": "I4/mmm", "property": "Bader charges", "method": {"name": "r²SCAN, with Bader's analysis of the density", "program": "our DFT code", "known_error": "In our tests on over 100 crystals, our DFT code's and VASP's mean charges of an element differed by 0.01 e in the median, and by about 0.3 e at most, in perchlorates, where our DFT code's match a calculation with all the electrons."}, "notes": ["Sites are numbered by element in the order of the structure's list, and are given only where an element's atoms differ by 0.05 e or more.", "A Bader charge is not an oxidation state: in a salt it's usually smaller, and in an alloy it also counts how the atoms share the space.", "Our own script averages the atoms' charges, and gives any maximum of the density on a bond between two like atoms of a non-metal or metalloid to those atoms.", "Electrons between the atoms, as in an electride, count as an atom's unless the density has a maximum there.", "The values leave out spin–orbit coupling."], "structure": {"cell": {"a": 4.016, "c": 22.372}, "sites": [["Pd", "2a", 0, 0, 0], ["Pd", "4d", 0, 0.5, 0.25], ["Pd", "8g", 0, 0.5, 0.0892], ["Au", "2b", 0, 0, 0.5], ["Te", "4e", 0, 0, 0.1665]], "relaxed_in": "r²SCAN", "starting_structure": "a calculated one from the Alexandria database"}, "values": {"mean_charges_e": {"Pd": -0.07, "Au": -0.19, "Te": 0.33}, "charges_of_unlike_sites_e": {"Pd1": -0.02, "Pd2": -0.12, "Pd3": -0.05}, "mean_basin_volumes_Å3": {"Pd": 17.2, "Au": 17.8, "Te": 21.0}}, "ground_state": {"method": "r²SCAN", "program": "our DFT code", "energy_above_hull_meV_per_atom": 44, "magnetic_order": "none"}, "run_times": {"this_property": ["Our DFT code, r²SCAN single point with Bader charges (10 atoms, 576 k-points): 23 s on 4 vCPUs (AMD EPYC)."]}}